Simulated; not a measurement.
{"formula": "Ba3Mg3Zn8", "space_group": "Immm", "property": "plasma frequency and Fermi velocity", "method": {"name": "r²SCAN", "program": "The DFT code and BoltzTraP2 26.3.1", "known_error": "In our tests on 28 metals, its plasma frequencies missed the measured ones by 13% in the median and were mostly too high, most of all in the magnets Fe and FeSn, at 1.7 and 2.6 times the measured."}, "notes": ["BoltzTraP2 interpolated the bands from 2022 irreducible k-points. The sums over the Fermi surface are at 300 K, without spin–orbit coupling. The plasma frequency is Drude's, unscreened. All electrons are taken to have one mean free path λ, which isn't calculated. Correlations that make electrons heavier are left out."], "caution": "The crystal's structure or ground state is in some doubt; see the notes after the results.", "structure": {"cell": {"a": 4.803, "b": 9.537, "c": 14.539}, "sites": [["Ba", "2a", 0, 0, 0], ["Ba", "4i", 0, 0, 0.2965], ["Mg", "2d", 0.5, 0, 0.5], ["Mg", "4h", 0, 0.1975, 0.5], ["Zn", "8l", 0, 0.2776, 0.1421], ["Zn", "8l", 0, 0.3558, 0.3331]], "relaxed_in": "r²SCAN", "starting_structure": "a calculated one from the Alexandria database"}, "values": {"plasma_frequency_eV": 3.02, "rms_fermi_velocity_1e5_m_per_s": 4.37, "resistivity_times_mean_free_path_1e-16_ohm_m2": 26.1, "lowest_plasma_frequency_eV": 2.49, "highest_plasma_frequency_eV": 3.66, "resistivity_times_mean_free_path_along_best_axis_1e-16_ohm_m2": 18.6, "resistivity_times_mean_free_path_along_worst_axis_1e-16_ohm_m2": 35.7}, "ground_state": {"method": "r²SCAN", "program": "dft", "energy_above_hull_meV_per_atom": 53, "magnetic_order": "none"}, "notes_on_the_results": {"notes": ["The plasma frequency is 3.66 eV along a, 2.79 along c and 2.49 along b, with a root mean square of 3.02. On their own k-mesh, these sums have 0.44 states per eV and atom at the Fermi level.", "The resistivity times λ is 18.6 × 10⁻¹⁶ Ω m² along a, 30.2 along c and 35.7 along b, with a harmonic mean of 26.1.", "The remaining notes are on the crystal's structure and ground state.", "Started from a learned potential's guess instead, DFT relaxes the crystal into another form, with space group Immm and 24.64 Å³ per atom, which is 5 meV per atom lower."]}, "run_times": {"this_property": ["r²SCAN single point with band energies, 9 runs (14 atoms, 135 k-points): from 11 s (bands at 54 k-points) to 1.8 min (bands at 2,022 k-points) on 16 vCPUs (AMD EPYC), summing to 6.0 min.", "BoltzTraP2, band interpolation and Boltzmann transport, 5 runs (14 atoms, 9 bands): from 3 s (54 irreducible k-points) to 25 s (2,022 irreducible k-points) on 4 vCPUs (AMD EPYC), summing to 43 s.", "Together these used 98 vCPU-minutes."]}}